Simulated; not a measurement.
{"formula": "RbPaGeO5", "space_group": "C2/c", "property": "Bader charges", "method": {"name": "r²SCAN, with Bader's analysis of the density", "program": "our DFT code", "known_error": "In our tests on over 100 crystals, our DFT code's and VASP's mean charges of an element differed by 0.01 e in the median, and by about 0.3 e at most, in perchlorates, where our DFT code's match a calculation with all the electrons."}, "notes": ["Sites are numbered by element in the order of the structure's list, and are given only where an element's atoms differ by 0.05 e or more.", "A Bader charge is not an oxidation state: in a salt it's usually smaller, and in an alloy it also counts how the atoms share the space.", "Our own script averages the atoms' charges, and gives any maximum of the density on a bond between two like atoms of a non-metal or metalloid to those atoms.", "The values leave out spin–orbit coupling.", "The remaining notes are on the crystal's structure and ground state.", "Few compounds of Pa have been made, so a missing competing phase is likelier than usual.", "Where empty 5f levels set the gap, that in r²SCAN can be far narrower than a hybrid functional's, and we haven't tested it against measurement.", "With spin–orbit coupling a gap in r²SCAN is usually too narrow, so it needn't be nearer the real one than the gap without."], "values": {"mean_charges_e": {"Rb": 0.86, "Pa": 3.04, "Ge": 2.46, "O": -1.27}, "charges_of_unlike_sites_e": {"O1": -1.2, "O2": -1.29, "O3": -1.29}, "mean_basin_volumes_Å3": {"Rb": 24.8, "Pa": 16.1, "Ge": 8.4, "O": 17.1}}, "structure": {"cell": {"a": 7.477, "b": 9.88, "c": 8.087, "beta": 115.4}, "sites": [["Rb", "4e", 0, 0.3344, 0.25], ["Pa", "4a", 0, 0, 0], ["Ge", "4e", 0, 0.6886, 0.25], ["O", "4e", 0, 0.0604, 0.25], ["O", "8f", 0.0805, 0.2062, 0.6181], ["O", "8f", 0.1945, 0.4189, 0.8908]], "relaxed_in": "r²SCAN", "starting_structure": "a calculated one from the Alexandria database"}, "ground_state": {"method": "r²SCAN", "program": "our DFT code", "energy_above_hull_meV_per_atom": 17, "magnetic_order": "none"}, "run_times": {"this_property": ["Our DFT code, r²SCAN single point with Bader charges (16 atoms, 180 k-points): 19 s on 16 vCPUs (Intel Xeon)."]}}